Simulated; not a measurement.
{"material": "Tl(0001) on Ti₂N(101) (anti-rutile structure)", "family": "metal films on conducting carbides and nitrides", "design": {"metal": "Tl(0001)", "substrate": "Ti2N(101)"}, "interface": "Tl(0001) on Ti₂N(101) (anti-rutile structure)", "metal_structure": "hcp", "model": "A clean film on a clean face, at 0 K. It is strained to a common cell with at least six of its atoms to a layer, and never to a smaller one or a multiple of that, even where the two lattices match, so it usually meets the face at many different sites. The work of adhesion is the work to part them, or twice the metal's surface energy if that is less. The contact angle follows from it by the Young–Dupré equation.", "method": "r²SCAN+rVV10 with PAW at 450 eV, in the DFT code. The learned potential PET-MAD searched for the face's reconstruction and the film's placing, and DFT relaxed the lowest that it found, with the ceramic's lower half held and the film's outer layers rigid. There is no dipole correction. Each material's crystal and surface energy, and an insulator's band edges, were calculated once beforehand, and aren't among this design's timed runs.", "check_against_measurements": {"summary": "The work of adhesion was compared with published wetting, mostly read at second hand (Samsonov 1980, Xiao 1996, Nicholas 1998, Frage 2002, and others). Nearly all is of liquid drops, whose works were divided by 0.78, the median ratio of the liquids' measured tensions to the calculated surface energies. Only six pairs on these crystals were scored, too few for a verdict. Changes between Ag, Cu, Co and Ni on TiN were 0.89 J/m² off, against 1.68 for predicting none. The one change of substrate was 2.7 J/m² off, against a single doubtful angle for Co on ZrN, so the least change is supported only for a change of metal. On TiN and TiC, Ag, Cu, Co and Sn came out 0.5 to 1.2 J/m² too high. Pairs that reacted in the laboratory or were disputed were left out, though some are allowed here, such as Co on TiC. The angle was not scored, and the height is unchecked. Those six are all on the rock salt structure. Two that were found later, Cu on Mo₂C and Ag on Ti₂SnC, were missed by 0.1 and 0.2 J/m². The second was calculated to wet fully, so its value is just twice silver's surface energy. The other structures are unchecked, as are films of Sb, Bi and compounds.", "properties": {"work of adhesion": {"bar": "missed, with an error in a change of 1.30 J/m² where at most 0.45 was allowed, on 4 independent changes where 8 were needed", "least_change_taken_as_resolved": "1.5 J/m²"}}}, "work_of_adhesion_J_per_m2": 0.94, "work_to_part_J_per_m2": 1.92, "work_to_part_before_sides_relax_J_per_m2": 2.27, "work_to_part_by_PET_MAD_J_per_m2": 1.48, "given_back_as_sides_relax_J_per_m2": {"film": 0.2, "ceramic": 0.15}, "contact_angle_degrees": 0, "metal_surface_energy_J_per_m2": 0.47, "ceramic_surface_energy_mean_of_both_faces_J_per_m2": 2.99, "first_layer_above_highest_ceramic_atom_angstrom": 2.09, "first_layer_to_nearest_ceramic_atom": {"Tl–Ti": {"least_angstrom": 2.9, "mean_angstrom": 2.99, "film_atoms": 8, "film_atoms_near_the_least": 8, "near_means_within_angstrom": 0.35}, "Tl–N": {"least_angstrom": 2.71, "mean_angstrom": 3.19, "film_atoms": 8, "film_atoms_near_the_least": 2, "near_means_within_angstrom": 0.35}}, "in_the_top_angstrom_of_a_cell_of_the_bare_face": "2 Ti and 2 N", "area_angstrom2": 85.3, "film_principal_strains": [0.0587, -0.0441], "angle_as_laid_between_film_shortest_in_plane_bond_and_face_shortest_repeat_degrees": 0.0, "k_mesh": [5, 2, 1], "crystals": ["Ti₂N is indexed in P42/mnm, with a = 4.925 Å, c = 3.019 Å, as DFT relaxed it. It started from the Crystallography Open Database's entry 1100031, which PET-MAD relaxed first."], "structure_relaxed_by_PET_MAD": {"cell_angstrom": [[-5.776, 0.0, 0.0], [0.0, -14.775, 0.0], [0.0, 0.0, 30.499]], "elements": ["Ti", "Ti", "Ti", "Ti", "Ti", "Ti", "N", "N", "N", "N", "N", "N", "Ti", "Ti", "Ti", "Ti", "Ti", "Ti", "Ti", "Ti", "Ti", "Ti", "Ti", "Ti", "N", "N", "N", "N", "N", "N", "Ti", "Ti", "Ti", "Ti", "Ti", "Ti", "Ti", "Ti", "Ti", "Ti", "Ti", "Ti", "N", "N", "N", "N", "N", "N", "Ti", "Ti", "Ti", "Ti", "Ti", "Ti", "Ti", "Ti", "Ti", "Ti", "Ti", "Ti", "N", "N", "N", "N", "N", "N", "Ti", "Ti", "Ti", "Ti", "Ti", "Ti", "Tl", "Tl", "Tl", "Tl", "Tl", "Tl", "Tl", "Tl", "Tl", "Tl", "Tl", "Tl", "Tl", "Tl", "Tl", "Tl", "Tl", "Tl", "Tl", "Tl", "Tl", "Tl", "Tl", "Tl", "Tl", "Tl", "Tl", "Tl", "Tl", "Tl", "Tl", "Tl"], "positions_angstrom": [[-4.244, -6.443, 5.503], [-4.244, -1.518, 5.503], [-4.244, -11.368, 5.503], [-1.361, -5.875, 5.5], [-1.361, -0.95, 5.5], [-1.361, -10.8, 5.5], [-0.214, -7.443, 5.941], [-0.214, -2.518, 5.941], [-0.214, -12.368, 5.941], [-3.103, -9.793, 5.941], [-3.103, -4.868, 5.941], [-3.103, -14.718, 5.941], [-1.957, -8.294, 6.743], [-1.957, -3.369, 6.743], [-1.957, -13.219, 6.743], [-4.846, -8.944, 6.745], [-4.846, -4.019, 6.745], [-4.846, -13.869, 6.745], [-0.134, -6.412, 7.863], [-0.134, -1.486, 7.863], [-0.134, -11.336, 7.863], [-3.022, -5.902, 7.863], [-3.022, -0.977, 7.863], [-3.022, -10.827, 7.863], [-1.834, -7.395, 8.602], [-1.834, -2.47, 8.602], [-1.834, -12.32, 8.602], [-4.722, -9.843, 8.602], [-4.722, -4.918, 8.602], [-4.722, -14.768, 8.602], [-3.486, -8.388, 9.362], [-3.486, -3.463, 9.362], [-3.486, -13.313, 9.362], [-0.598, -8.849, 9.362], [-0.598, -3.924, 9.362], [-0.598, -13.774, 9.362], [-1.758, -6.388, 10.414], [-1.759, -1.47, 10.421], [-1.758, -11.317, 10.41], [-4.647, -5.915, 10.421], [-4.648, -0.996, 10.415], [-4.647, -10.842, 10.411], [-3.408, -7.364, 11.186], [-3.409, -2.449, 11.186], [-3.41, -12.296, 11.176], [-0.521, -9.861, 11.175], [-0.521, -4.934, 11.187], [-0.522, -0.018, 11.184], [-5.063, -8.385, 11.926], [-5.06, -3.463, 11.944], [-5.066, -13.311, 11.919], [-2.177, -8.847, 11.92], [-2.172, -3.92, 11.945], [-2.176, -13.772, 11.925], [-3.321, -6.418, 13.039], [-3.326, -1.49, 13.026], [-3.325, -11.346, 13.016], [-0.432, -5.889, 13.03], [-0.435, -0.965, 13.037], [-0.435, -10.809, 13.015], [-5.01, -7.393, 13.769], [-5.021, -2.445, 13.772], [-5.028, -12.292, 13.742], [-2.139, -9.864, 13.741], [-2.131, -4.936, 13.771], [-2.127, 0.013, 13.764], [-0.872, -8.413, 14.388], [-0.846, -3.494, 14.453], [-0.868, -13.293, 14.398], [-3.749, -8.861, 14.402], [-3.735, -3.887, 14.446], [-3.765, -13.741, 14.392], [-11.154, -10.376, 16.353], [-8.134, -7.944, 16.861], [-11.056, -14.232, 16.846], [-8.262, -11.795, 16.383], [-10.992, -17.529, 17.104], [-8.118, -16.063, 16.184], [-11.003, -20.845, 16.187], [-8.107, -19.378, 17.087], [-7.828, -10.172, 19.338], [-10.783, -8.204, 19.004], [-7.859, -13.841, 19.108], [-10.71, -11.899, 19.3], [-7.865, -17.375, 19.546], [-10.713, -15.592, 19.629], [-7.859, -21.247, 19.627], [-10.768, -19.473, 19.558], [-9.991, -10.087, 22.241], [-7.103, -8.24, 22.241], [-9.991, -13.781, 22.241], [-7.103, -11.934, 22.241], [-9.991, -17.474, 22.241], [-7.103, -15.628, 22.241], [-9.991, -21.168, 22.241], [-7.103, -19.321, 22.241], [-6.14, -10.087, 24.999], [-9.028, -8.24, 24.999], [-6.14, -13.781, 24.999], [-9.028, -11.934, 24.999], [-6.14, -17.474, 24.999], [-9.028, -15.628, 24.999], [-6.14, -21.168, 24.999], [-9.028, -19.321, 24.999]]}, "structure_relaxed_by_DFT": {"cell_angstrom": [[-5.776, 0.0, 0.0], [0.0, -14.775, 0.0], [0.0, 0.0, 30.499]], "elements": ["Ti", "Ti", "Ti", "Ti", "Ti", "Ti", "N", "N", "N", "N", "N", "N", "Ti", "Ti", "Ti", "Ti", "Ti", "Ti", "Ti", "Ti", "Ti", "Ti", "Ti", "Ti", "N", "N", "N", "N", "N", "N", "Ti", "Ti", "Ti", "Ti", "Ti", "Ti", "Ti", "Ti", "Ti", "Ti", "Ti", "Ti", "N", "N", "N", "N", "N", "N", "Ti", "Ti", "Ti", "Ti", "Ti", "Ti", "Ti", "Ti", "Ti", "Ti", "Ti", "Ti", "N", "N", "N", "N", "N", "N", "Ti", "Ti", "Ti", "Ti", "Ti", "Ti", "Tl", "Tl", "Tl", "Tl", "Tl", "Tl", "Tl", "Tl", "Tl", "Tl", "Tl", "Tl", "Tl", "Tl", "Tl", "Tl", "Tl", "Tl", "Tl", "Tl", "Tl", "Tl", "Tl", "Tl", "Tl", "Tl", "Tl", "Tl", "Tl", "Tl", "Tl", "Tl"], "positions_angstrom": [[-4.244, -6.443, 5.503], [-4.244, -1.518, 5.503], [-4.244, -11.368, 5.503], [-1.361, -5.875, 5.5], [-1.361, -0.95, 5.5], [-1.361, -10.8, 5.5], [-0.214, -7.443, 5.941], [-0.214, -2.518, 5.941], [-0.214, -12.368, 5.941], [-3.103, -9.793, 5.941], [-3.103, -4.868, 5.941], [-3.103, -14.718, 5.941], [-1.957, -8.294, 6.743], [-1.957, -3.369, 6.743], [-1.957, -13.219, 6.743], [-4.846, -8.944, 6.745], [-4.846, -4.019, 6.745], [-4.846, -13.869, 6.745], [-0.134, -6.412, 7.863], [-0.134, -1.486, 7.863], [-0.134, -11.336, 7.863], [-3.022, -5.902, 7.863], [-3.022, -0.977, 7.863], [-3.022, -10.827, 7.863], [-1.834, -7.395, 8.602], [-1.834, -2.47, 8.602], [-1.834, -12.32, 8.602], [-4.722, -9.843, 8.602], [-4.722, -4.918, 8.602], [-4.722, -14.768, 8.602], [-3.486, -8.388, 9.362], [-3.486, -3.463, 9.362], [-3.486, -13.313, 9.362], [-0.598, -8.849, 9.362], [-0.598, -3.924, 9.362], [-0.598, -13.774, 9.362], [-1.766, -6.392, 10.416], [-1.767, -1.47, 10.418], [-1.766, -11.318, 10.413], [-4.655, -5.916, 10.418], [-4.654, -0.995, 10.416], [-4.655, -10.844, 10.413], [-3.423, -7.369, 11.184], [-3.425, -2.451, 11.188], [-3.426, -12.297, 11.178], [-0.537, -9.863, 11.178], [-0.537, -4.935, 11.188], [-0.534, -0.017, 11.183], [-5.092, -8.382, 11.903], [-5.09, -3.459, 11.928], [-5.091, -13.306, 11.91], [-2.203, -8.854, 11.91], [-2.202, -3.927, 11.928], [-2.205, -13.778, 11.901], [-3.335, -6.425, 13.034], [-3.342, -1.501, 13.032], [-3.335, -11.358, 13.025], [-0.453, -5.884, 13.033], [-0.447, -0.96, 13.033], [-0.447, -10.801, 13.025], [-5.035, -7.402, 13.74], [-5.051, -2.443, 13.758], [-5.05, -12.301, 13.743], [-2.161, -9.858, 13.744], [-2.162, -4.941, 13.758], [-2.148, 0.018, 13.738], [-0.928, -8.378, 14.389], [-0.922, -3.47, 14.437], [-0.923, -13.274, 14.38], [-3.808, -8.884, 14.383], [-3.81, -3.912, 14.437], [-3.818, -13.781, 14.389], [-11.254, -10.42, 16.235], [-8.283, -7.874, 16.784], [-11.186, -14.258, 16.784], [-8.364, -11.724, 16.227], [-11.129, -17.55, 16.989], [-8.235, -16.037, 16.106], [-11.12, -20.879, 16.105], [-8.241, -19.349, 16.996], [-7.646, -10.184, 19.162], [-10.641, -8.292, 19.033], [-7.741, -13.792, 19.043], [-10.532, -11.908, 19.164], [-7.685, -17.35, 19.397], [-10.482, -15.638, 19.469], [-7.603, -21.218, 19.474], [-10.58, -19.509, 19.397], [-9.969, -10.096, 22.044], [-7.08, -8.249, 22.044], [-9.969, -13.79, 22.044], [-7.08, -11.943, 22.044], [-9.969, -17.484, 22.044], [-7.08, -15.637, 22.044], [-9.969, -21.177, 22.044], [-7.08, -19.33, 22.044], [-6.118, -10.096, 24.802], [-9.006, -8.249, 24.802], [-6.118, -13.79, 24.802], [-9.006, -11.943, 24.802], [-6.118, -17.484, 24.802], [-9.006, -15.637, 24.802], [-6.118, -21.177, 24.802], [-9.006, -19.33, 24.802]]}, "work_of_adhesion_is_capped": "The calculated work to part is larger than the metal's own work of cohesion, so the work of adhesion is the latter. The work to part is the interface's, and a margin of under about 0.1 J/m² doesn't settle which would break first.", "notes_on_the_results": {"warnings": ["Relaxed from where they part, the two sides would give 1.97 J/m². The work to part is less, since a side lies lower when it's relaxed as it was first made."]}, "run_times": ["search of a film's placings with PET-MAD (104 atoms): 61 s on 16 vCPUs (AMD EPYC).", "r²SCAN+rVV10 relaxation of a slab, 5 runs (32 to 104 atoms): 39 to 580 s each on 16 vCPUs (AMD EPYC, Intel Xeon)."]}